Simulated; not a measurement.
{"formula": "GdNi3", "space_group": "R-3m", "property": "electric field gradients and quadrupole couplings", "method": {"name": "r²SCAN", "program": "our DFT code", "known_error": "In our tests on 74 crystals, none a known magnet or with a U, 83 quadrupole couplings lay typically 10% from the measured ones, but small ones can be far off, and in four salts with nearly degenerate d orbitals Fe's Mössbauer splittings were mostly 1.6 to 3 times too large."}, "notes": ["The gradients are for atoms at rest. Vzz is the tensor's principal value of largest size. A coupling is the size of eQVzz/h, for the isotope's tabulated quadrupole moment Q (Stone, IAEA, INDC(NDS)-0833, 2021). A site's number counts its element's sites in the structure's order.", "Spin–orbit coupling is left out, which can move the gradients at and beside Gd. In our tests it moved some heavy elements' by next to nothing, and Bi's in Bi₂Se₃ by over half.", "The gradient at Gd1 and Gd2 is less sure than the known error says: in our tests on three metals, Gd's was 0.4 to 1.6 times the measured one.", "The gradients are those of the magnetic state, whose order, uneven filling of the orbitals or slight distortion can give a site a gradient or an asymmetry that the structure's symmetry forbids. Where it makes a site's atoms differ, the largest is given. An NQR line leaves out the hyperfine field of that order, which would split it.", "The remaining notes are on the crystal's structure and ground state.", "r²SCAN can give a metal moments that are too large, or that the real one lacks, and can choose the wrong order."], "caution": "Some of these results are doubtful; see the notes after them.", "values": {"sites": {"Gd1": {"Vzz_1e21_V_per_m2": 15.4, "asymmetry": 0.0, "Vzz_axis": "along c", "isotope": "155Gd", "quadrupole_coupling_size_MHz": 473, "highest_NQR_line_MHz": 237}, "Gd2": {"Vzz_1e21_V_per_m2": -0.72, "asymmetry": 0.0, "Vzz_axis": "along c", "isotope": "155Gd", "quadrupole_coupling_size_MHz": 22.1, "highest_NQR_line_MHz": 11.1}, "Ni1": {"Vzz_1e21_V_per_m2": -3.09, "asymmetry": 0.0, "isotope": "61Ni", "quadrupole_coupling_size_MHz": 12.1, "highest_NQR_line_MHz": 6.05}, "Ni2": {"Vzz_1e21_V_per_m2": 0.9, "asymmetry": 0.0, "isotope": "61Ni", "quadrupole_coupling_size_MHz": 3.51, "highest_NQR_line_MHz": 1.75}, "Ni3": {"Vzz_1e21_V_per_m2": -3.05, "asymmetry": 0.36, "isotope": "61Ni", "quadrupole_coupling_size_MHz": 12.0, "highest_NQR_line_MHz": 6.11}}}, "structure": {"cell": {"a": 4.949, "c": 24.212}, "sites": [["Gd", "3a", 0, 0, 0], ["Gd", "6c", 0, 0, 0.1384], ["Ni", "3b", 0, 0, 0.5], ["Ni", "6c", 0, 0, 0.3331], ["Ni", "18h", 0.1663, 0.8337, 0.2524]], "relaxed_in": "r²SCAN", "starting_structure": "a measured one from the Crystallography Open Database"}, "ground_state": {"method": "r²SCAN", "program": "our DFT code", "energy_above_hull_meV_per_atom": 0, "magnetic_order": "ferrimagnetic"}, "notes_on_the_results": {"notes": ["The gradient at Ni1, Ni2 and Ni3 is less sure than the known error says. In our repeats of gradients over 0.3 × 10²¹ V/m² that passed our other checks, our DFT code's and VASP's sizes differed by over a quarter at 17 of 48 sites of Ni and 12 of 44 of Ir, against 4% of all others.", "At Ni1, Ni2 and Ni3, a coarser mesh of k-points may change the gradient by up to a quarter, or by 0.04 × 10²¹ V/m² where it is small."]}, "run_times": {"this_property": ["Our DFT code, r²SCAN single point with electric field gradients, 2 runs (12 atoms, spin-polarised): 41 s (500 k-points) and 90 s (1,323 k-points) on 16 vCPUs (AMD EPYC)."]}}